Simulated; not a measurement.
{"formula": "ZrPt6Zn5", "space_group": "Cmmm", "property": "electric field gradients and quadrupole couplings", "method": {"name": "r²SCAN", "program": "dft", "known_error": "These runs use's own PAW data, which differ from the ground state's."}, "notes": ["The gradients are for atoms at rest. Vzz is the tensor's principal value of largest size. A coupling is the size of eQVzz/h, for the isotope's tabulated quadrupole moment Q (Stone, IAEA, INDC(NDS)-0833, 2021). A site's number counts its element's sites in the structure's order.", "Spin–orbit coupling is left out, which can move the gradients at and beside Pt. In our tests it moved some heavy elements' by next to nothing, and Bi's in Bi₂Se₃ by over half."], "caution": "Some of these results are doubtful; see the notes after them.", "structure": {"cell": {"a": 4.083, "b": 12.127, "c": 7.206}, "sites": [["Zr", "2a", 0, 0, 0], ["Pt", "4l", 0, 0.5, 0.2572], ["Pt", "8n", 0, 0.1687, 0.2577], ["Zn", "2d", 0, 0, 0.5], ["Zn", "4i", 0, 0.3264, 0], ["Zn", "4j", 0, 0.3366, 0.5]], "relaxed_in": "r²SCAN", "starting_structure": "a calculated one from the Alexandria database"}, "values": {"sites": {"Zr": {"Vzz_1e21_V_per_m2": -5.49, "asymmetry": 0.45, "isotope": "91Zr", "quadrupole_coupling_size_MHz": 23.4, "highest_NQR_line_MHz": 6.76}, "Pt1": {"Vzz_1e21_V_per_m2": 12.7, "asymmetry": 0.1, "Vzz_axis": "along c"}, "Pt2": {"Vzz_1e21_V_per_m2": 16.6, "asymmetry": 0.1, "Vzz_axis": "at 56° to its shortest bond (to Zn)"}, "Zn1": {"Vzz_1e21_V_per_m2": -2.4, "asymmetry": 0.14, "isotope": "67Zn", "quadrupole_coupling_size_MHz": 7.09, "highest_NQR_line_MHz": 2.12}, "Zn2": {"Vzz_1e21_V_per_m2": -2.08, "asymmetry": 0.38, "isotope": "67Zn", "quadrupole_coupling_size_MHz": 6.13, "highest_NQR_line_MHz": 1.79}, "Zn3": {"Vzz_1e21_V_per_m2": -1.47, "asymmetry": 0.25, "isotope": "67Zn", "quadrupole_coupling_size_MHz": 4.35, "highest_NQR_line_MHz": 1.29}}}, "ground_state": {"method": "r²SCAN", "program": "dft", "energy_above_hull_meV_per_atom": 18, "magnetic_order": "none"}, "notes_on_the_results": {"notes": ["By Löwdin's projections in the DFT code, Pt1's d orbitals hold 9.16 electrons, and dxy + dx²−y² − (dxz + dyz)/2 − dz² is −0.04, with z along the axis of Vzz; Pt2's d orbitals hold 9.22 electrons, and dxy + dx²−y² − (dxz + dyz)/2 − dz² is −0.03, with z along the axis of Vzz. These counts move charge from anions to cations, so they compare only between sites with like neighbours, and to about 0.03 electron. A positive imbalance makes Vzz more positive, but uneven p orbitals, which aren't counted, often outweigh it.", "The gradient at Pt1 and Pt2 is what is left of large parts that cancel.", "At Zr, Zn1, Zn2 and Zn3, a coarser mesh of k-points may change the gradient by up to a quarter, or by 0.04 × 10²¹ V/m² where it is small.", "We haven't compared a gradient at Pt1 and Pt2 with measurement, so the known error doesn't cover it."]}, "run_times": {"this_property": ["r²SCAN single point with electric field gradients (12 atoms, 1,120 k-points): 64 s on 4 vCPUs (Intel Xeon).", "r²SCAN single point with electric field gradients on a coarser k-mesh as a check (12 atoms, 480 k-points): 2.2 min on 4 vCPUs (Intel Xeon).", "r²SCAN single point (12 atoms, 480 k-points): 1.7 min on 4 vCPUs (Intel Xeon).", "Together these used 20 vCPU-minutes."]}}